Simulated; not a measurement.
{"formula": "Y2Zn16Ga", "space_group": "R3m", "property": "electric field gradients and quadrupole couplings", "method": {"name": "r²SCAN", "program": "dft", "known_error": "In our tests on 74 crystals, 83 quadrupole couplings of various elements lay typically 10% from the measured ones, and within 25% four times in five, though small ones can be far off."}, "notes": ["The gradients are for atoms at rest. Vzz is the tensor's principal value of largest size. A coupling is the size of eQVzz/h, for the isotope's tabulated quadrupole moment Q (Stone, IAEA, INDC(NDS)-0833, 2021). A site's number counts its element's sites in the structure's order."], "caution": "Some of these results are doubtful; see the notes after them.", "structure": {"cell": {"a": 8.892, "c": 12.928}, "sites": [["Y", "3a", 0, 0, 0], ["Y", "3a", 0, 0, 0.3315], ["Zn", "3a", 0, 0, 0.5686], ["Zn", "9b", 0.1626, 0.8374, 0.1535], ["Zn", "9b", 0.1641, 0.8359, 0.4988], ["Zn", "9b", 0.1725, 0.8275, 0.8448], ["Zn", "18c", 0, 0.2996, 0.6654], ["Ga", "3a", 0, 0, 0.7658]], "relaxed_in": "r²SCAN", "starting_structure": "a calculated one from the Alexandria database"}, "values": {"sites": {"Y1": {"Vzz_1e21_V_per_m2": 0.11, "asymmetry": 0.0}, "Y2": {"Vzz_1e21_V_per_m2": 0.21, "asymmetry": 0.0}, "Zn1": {"Vzz_1e21_V_per_m2": -3.38, "asymmetry": 0.0, "isotope": "67Zn", "quadrupole_coupling_size_MHz": 9.96, "highest_NQR_line_MHz": 2.99}, "Zn2": {"Vzz_1e21_V_per_m2": 1.25, "asymmetry": 0.04, "isotope": "67Zn", "quadrupole_coupling_size_MHz": 3.7, "highest_NQR_line_MHz": 1.11}, "Zn3": {"Vzz_1e21_V_per_m2": -1.67, "asymmetry": 0.6, "isotope": "67Zn", "quadrupole_coupling_size_MHz": 4.93, "highest_NQR_line_MHz": 1.4}, "Zn4": {"Vzz_1e21_V_per_m2": 1.23, "asymmetry": 0.77, "isotope": "67Zn", "quadrupole_coupling_size_MHz": 3.63, "highest_NQR_line_MHz": 0.998}, "Zn5": {"Vzz_1e21_V_per_m2": 3.46, "asymmetry": 0.87, "isotope": "67Zn", "quadrupole_coupling_size_MHz": 10.2, "highest_NQR_line_MHz": 2.76}, "Ga": {"Vzz_1e21_V_per_m2": -7.23, "asymmetry": 0.0, "Vzz_axis": "along c (towards a neighbouring Zn)", "isotope": "69Ga", "quadrupole_coupling_size_MHz": 29.9, "highest_NQR_line_MHz": 14.9}}}, "ground_state": {"method": "r²SCAN", "program": "dft", "energy_above_hull_meV_per_atom": 4, "magnetic_order": "none"}, "notes_on_the_results": {"notes": ["By Löwdin's projections, Ga's p orbital along the axis of Vzz holds 1.24 electrons, and the two across it 1.15 each on average. These counts move charge from anions to cations, so they compare only between sites with like neighbours, and to about 0.03 electron. In our tests an imbalance of under 0.2 electron followed the gradient poorly.", "At Y1, Y2, Zn1, Zn2, Zn3, Zn4 and Zn5, a coarser mesh of k-points may change the gradient by up to a quarter, or by 0.04 × 10²¹ V/m² where it is small.", "Where the asymmetry is near 1, Vzz's sign and axis say little."]}, "run_times": {"this_property": ["r²SCAN single point with electric field gradients, 2 runs (19 atoms): 23 s (400 k-points) and 41 s (686 k-points) on 16 vCPUs (AMD EPYC).", "r²SCAN single point (19 atoms, 400 k-points): 29 s on 16 vCPUs (AMD EPYC).", "Together these used 25 vCPU-minutes."]}}